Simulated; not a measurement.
{"formula": "C7H7NO4", "space_group": "Pna2_1", "property": "band gap", "method": {"name": "HSE06, without phonons or spin–orbit coupling, but for the values that name the coupling", "program": "dft", "known_error": ""}, "values": {"band_gap_eV": 3.11, "gap_type": "direct", "valence_top_at": "Γ", "conduction_bottom_at": "Γ", "least_direct_gap_eV": 3.11, "band_gap_with_spin_orbit_eV": 3.11}, "structure": {"cell": {"a": 13.887, "b": 13.022, "c": 3.87}, "sites": [["C", "4a", 0.0119, 0.1326, 0], ["C", "4a", 0.0198, 0.6598, 0.378], ["C", "4a", 0.0687, 0.8194, 0.6346], ["C", "4a", 0.0648, 0.2954, 0.7507], ["C", "4a", 0.0787, 0.1905, 0.8141], ["C", "4a", 0.085, 0.7156, 0.5737], ["C", "4a", 0.1944, 0.4127, 0.7277], ["H", "4a", -0.0053, 0.5343, 0.1274], ["H", "4a", 0.0253, 0.0518, 0.0416], ["H", "4a", 0.1193, 0.8631, 0.7883], ["H", "4a", 0.1485, 0.6776, 0.6744], ["H", "4a", 0.1614, 0.4623, 0.9218], ["H", "4a", 0.2301, 0.4591, 0.532], ["H", "4a", 0.2455, 0.3605, 0.8495], ["O", "4a", 0.039, 0.5598, 0.3062], ["O", "4a", 0.1216, 0.3542, 0.5457], ["O", "4a", 0.1539, 0.0438, 0.6249], ["O", "4a", 0.2332, 0.1866, 0.5949], ["N", "4a", 0.1609, 0.1372, 0.6693]], "relaxed_in": "r²SCAN+rVV10", "starting_structure": "a measured one from the Crystallography Open Database"}, "ground_state": {"method": "r²SCAN+rVV10", "program": "dft", "energy_above_hull_meV_per_atom": 433, "band_gap_eV": 2.28, "magnetic_order": "none"}, "notes_on_the_results": {"notes": ["Spin–orbit coupling doesn't change the gap in r²SCAN on this structure, and so is taken not to change HSE06's."]}, "run_times": {"this_property": ["HSE06 single point with band energies (76 atoms, 12 k-points, bands at 6 k-points): 59 s on 32 vCPUs (Intel Xeon).", "r²SCAN single point (76 atoms, 12 k-points): 22 s on 4 vCPUs (AMD EPYC).", "r²SCAN single point (76 atoms, 56 k-points): 37 s on 16 vCPUs (Intel Xeon).", "r²SCAN single point with band energies, 2 runs (76 atoms, 12 k-points): 14 s (bands at 5 k-points) and 99 s (bands at 64 k-points) on 16 vCPUs.", "r²SCAN+SOC single point with band energies (76 atoms, 12 k-points, with a search for the band edges over many further k-points): 5.1 min on 16 vCPUs (Intel Xeon).", "Together these used 2.6 vCPU-hours.", "Of these, the runs added for a study of the band edges with spin–orbit coupling (methods run: r²SCAN, r²SCAN+SOC) used 2.0 vCPU-hours.", "A calculation may also rest on runs that weren't added for it."]}}